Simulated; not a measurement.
{"compound": "Pt(C8H8F6NO2)2", "formula": "C16H16F12N2O4Pt", "g_per_mol": 723.4, "ligands_with_charges_guessed_from_their_bond_lengths": {"C8H8F6NO2": "COCCN=C(C=C([O-])C(F)(F)F)C(F)(F)F, bound by 1 N and 1 O in the start"}, "crystal": "This packing is hypothetical. The start is the measured structure of Pd(C8H8F6NO2)2 (at 150 K, Liu et al., 2003, doi:10.1039/b208535f; COD 7204520), with its Pd replaced by Pt. A real crystal of the compound, if there is one, may pack or join in another way, which would probably make it less volatile. Some of its sites were disordered, and only one of each was kept. As it's used here, it's in P-1 and is made of molecules, with 2 C16H16F12N2O4Pt in a primitive cell.", "method": "Plane-wave PAW DFT in VASP 6.6.1, at 520 eV, without spin–orbit coupling. rev-vdW-DF2 relaxed the crystal, with its cell and in its starting symmetry unless a mode at Γ proved clearly unstable, and the free molecule. r²SCAN-D4, r²SCAN+rVV10 and, in all but the dearest crystals, PBE0-D4 are single points on those structures. The compound is taken to stay this crystal and to evaporate whole: melting, other crystal forms, the loss of a ligand and decomposition weren't calculated, so a value doesn't show that it can be sublimed. Each molecule is in a cube that keeps it over 9 Å from its images, with a dipole correction. The crystal's k-mesh is 2×2×2 for its energies, in a primitive cell of 8.7×9.4×13.6 Å, and repeats over at least 10.5 Å for its relaxation. PBE0's exact exchange is cut off at 7 Å in both phases. No larger or smaller molecule was tried in the vapour. Every method shares rev-vdW-DF2's harmonic vibrations. The crystal has no thermal expansion or disorder, which overstates the entropy of sublimation and the pressure. The gas is ideal, with one conformer and any mirror image. Above its melting point the real pressure is the liquid's, which is lower. The vibrations come from finite differences, of 0.007 Å in the gas and 0.007 Å in the crystal, in a cell of 204 atoms at one k-point, with Phonopy and no dipole–dipole correction. Imaginary modes count as real, and none as under 8 cm⁻¹. By our own approximation, each group that can turn has a weak further spring, so that its entropy tends to a free rotor's and doesn't grow without limit.", "known_errors": ["In a check against measurements, rev-vdW-DF2 met our marks for enthalpies and temperatures, but missed our mark for changes between like compounds. They're mostly halides, carbonyls, cyclopentadienyls and β-diketonates, with no amide or alkoxide. Some vibrations, single points and gases' shapes were redone after its first scores.", "On 69 measured crystals the enthalpy's mean error was 13% in rev-vdW-DF2, 13% in r²SCAN-D4, 19% in r²SCAN+rVV10 and 11% in PBE0-D4, with biases of +8%, +3%, +17% and +3%. Part of that is the measurements', as two of one compound differ by 13% on average, in the 39 that have several. In rev-vdW-DF2 the change between 92 like pairs was off by 14 kJ/mol (81% of its mean size), with the right sign in 40 of the 53 changes of 10 kJ/mol or more.", "On 29, the kelvins at which a measured pressure is reached were off by 8%, 12%, 8% and 12%, in that order of methods, and the pressures by a mean 1.0, 1.6, 1.0 and 1.7 powers of ten. For the 16 metal-organics, hypothetical packings included, log10 of the calculated pressure over the measured one averaged +1.2, +1.9, +0.1 and +2.4, and 9 M(acac)3's entropies of sublimation were 12 to 20% too high, which r²SCAN+rVV10's high enthalpies offset.", "Hypothetical packings were off by 24% in 25 enthalpies and 15% in 6 temperatures, in rev-vdW-DF2. The worst temperature, ZrBr4's, was off by -44%.", "A second DFT program, our DFT code, repeated 44 early crystals' static energies on the same structures. It differed by a mean 1.5% in r²SCAN+rVV10, but was always lower in rev-vdW-DF2: by 4 to 7% for compounds with carbon, and by up to 18% for halides.", "In small crystals, 680 eV (six tested) or finer grids (five) moved the static energies by 0.6% at most. Another 3 Å on the least vacuum and the mesh's least repeat (eleven) moved them by up to 0.3%, or 2% in SbI3. A larger cell for the vibrations moved six crystals' entropies by up to 1.6%, and their lowest optical modes by up to 7%, but in 39 whose first cell had forces of over 0.04 eV/Å it moved the entropy by up to 6%, and in 17 of those a low mode by 10 to 58%. ", "For a random 30 early molecules of over 35 atoms, a longer search of the gas's shapes, from another seed, gained at most 0.6 kJ/mol (0.3% of the static energy). "], "spin": {"net_unpaired_electrons": "0", "about": "The lowest that was found in r²SCAN, for the molecule in its starting shape. It's held in both phases, with the crystal's molecules parallel.", "others_in_kJ_per_mol_above_it": {"2": 206}}, "sublimation": [{"change": "Pt(C8H8F6NO2)2, crystal → Pt(C8H8F6NO2)2, gas", "static_energy_kJ_per_mol": {"rev-vdW-DF2": 142.2, "r²SCAN-D4": 136.9, "r²SCAN+rVV10": 168.9, "PBE0-D4": 118.7, "range": "50.2 kJ/mol, 35% of their mean size"}, "enthalpy_at_298_K_kJ_per_mol": {"rev-vdW-DF2": 137.1, "r²SCAN-D4": 131.8, "r²SCAN+rVV10": 163.7, "PBE0-D4": 113.6, "range": "50.1 kJ/mol, 37% of their mean size"}, "entropy_at_298_K_and_1_bar_J_per_mol_K": 280, "zero_point_change_kJ_per_mol": -4.5}], "vapour_pressure_over_the_crystal": {"°C": [25, 75, 125, 175], "log10_Pa": {"r²SCAN-D4": [-3.4, -0.1, 2.3, 4.2], "r²SCAN+rVV10": [-9.0, -4.9, -1.9, 0.5], "PBE0-D4": [-0.3, 2.6, 4.7, 6.3]}, "K_at_which_it_is_133_Pa_(1_Torr)": {"rev-vdW-DF2": 410, "r²SCAN-D4": 394, "r²SCAN+rVV10": 491, "PBE0-D4": 339, "range": "152 K, 37% of their mean size"}}, "parts_of_the_first_static_energy_kJ_per_mol": {"parting_the_rigid_molecules_in_rev-vdW-DF2": 149.9, "their_relaxing_in_the_gas_in_rev-vdW-DF2": -7.6, "the_D4_term_of_r²SCAN-D4": 87.9, "the_D4_term_of_PBE0-D4": 145.5}, "in_rev-vdW-DF2": {"mean_bonds_Å": {"relaxed_crystal": {"Pt–O": 1.997, "Pt–N": 2.042}, "gas": {"Pt–O": 1.993, "Pt–N": 2.039}}, "crystal": {"density_g_per_cm3": 2.282, "short_contacts_between_molecules_Å": {"C···H": 2.74, "F···H": 2.47, "H···H": 2.23, "Pt···C": 3.47}, "lowest_optical_modes_at_Γ_cm-1": "17 23 24 29 33 36 40 42 46 47 47 52", "space_group": "P-1", "hall_symbol": "-P 1", "cell_Å_and_degrees": [8.741, 9.438, 13.601, 72.04, 86.344, 80.524], "fractional_sites": "Pt 0.4471 0.4663 0.1994; F 0.9089 0.6732 0.0816; F 0.7248 0.8014 0.9727; F 0.8990 0.6329 0.9312; F 0.0657 0.1793 0.3112; F 0.9884 0.2897 0.4302; F 0.8834 0.3776 0.2766; F 0.7914 0.0242 0.1363; F 0.6036 0.0886 0.0232; F 0.8262 0.1681 0.9797; F 0.1997 0.8492 0.3680; F 0.1457 0.9434 0.2021; F 0.9790 0.8285 0.3115; O 0.7029 0.0527 0.3393; O 0.5325 0.6847 0.4105; O 0.6095 0.5868 0.1252; O 0.2744 0.3521 0.2649; N 0.5460 0.2785 0.1611; N 0.3517 0.6536 0.2395; C 0.7317 0.4085 0.0393; C 0.1034 0.5656 0.2909; C 0.7082 0.5428 0.0615; C 0.1436 0.4187 0.2903; C 0.6583 0.2817 0.0914; C 0.2060 0.6734 0.2707; C 0.7545 0.0253 0.4416; C 0.6514 0.6111 0.4843; C 0.8105 0.6627 0.0106; C 0.0202 0.3148 0.3267; C 0.7207 0.1398 0.0584; C 0.1327 0.8241 0.2881; C 0.5388 0.0882 0.3335; C 0.5898 0.7019 0.3077; C 0.4921 0.1359 0.2208; C 0.4551 0.7653 0.2331; H 0.8199 0.3957 0.9816; H 0.9844 0.5993 0.3127; H 0.8816 0.0008 0.4399; H 0.7173 0.1252 0.4685; H 0.7084 0.9276 0.4963; H 0.5989 0.6018 0.5612; H 0.7489 0.6768 0.4721; H 0.6962 0.4963 0.4799; H 0.4967 0.1798 0.3682; H 0.4839 0.9882 0.3764; H 0.6484 0.5921 0.3008; H 0.6753 0.7819 0.2874; H 0.5386 0.0457 0.1876; H 0.3651 0.1522 0.2171; H 0.3910 0.8652 0.2496; H 0.5018 0.8003 0.1539"}, "gas": {"Pt(C8H8F6NO2)2": {"search": "The learned potential OrbMol-v2 relaxed 40 shaken starts, with any groups turned, and no other isomer tried. DFT relaxed the shape that it has in the crystal's start, and the potential's lowest. They ended within 0.3 kJ/mol.", "ligand_atoms_at_bonding_distance": "Pt has 2 N and 2 O", "dipole_D": 2.82, "symmetry_within_0.3_Å": {"symmetry_number": 2, "is_chiral": true}, "lowest_modes_cm-1": "14 19 20 26 27 28 43 46 46 57 58 79", "structure_Å": "Pt -0.050 0.086 -0.148; F 2.215 -3.556 -2.052; F 1.891 -2.134 -3.693; F 0.644 -3.935 -3.540; F -2.733 3.588 1.193; F -1.861 2.945 3.103; F -1.124 4.764 2.114; F -3.733 -3.320 0.003; F -4.371 -1.663 -1.305; F -3.492 -3.466 -2.160; F 4.047 2.778 0.929; F 3.530 3.114 -1.189; F 2.879 4.524 0.341; O -1.951 -2.426 2.293; O 3.366 -0.015 1.904; O 0.901 -1.236 -1.297; O -1.029 1.456 0.919; N -1.792 -0.973 -0.164; N 1.699 1.134 -0.114; C -1.046 -2.517 -1.896; C 0.682 3.146 0.815; C 0.283 -2.176 -1.935; C -0.550 2.636 1.144; C -2.005 -1.960 -1.010; C 1.752 2.398 0.258; C -1.302 -2.840 3.488; C 3.484 -0.926 2.988; C 1.253 -2.961 -2.816; C -1.565 3.499 1.890; C -3.402 -2.609 -1.108; C 3.060 3.199 0.093; C -2.182 -1.025 2.269; C 3.171 -0.681 0.665; C -2.759 -0.658 0.907; C 2.926 0.369 -0.411; H -1.369 -3.319 -2.551; H 0.867 4.186 1.061; H -1.154 -3.925 3.415; H -0.320 -2.341 3.601; H -1.918 -2.614 4.380; H 3.618 -0.329 3.899; H 4.356 -1.595 2.859; H 2.573 -1.549 3.087; H -1.239 -0.477 2.453; H -2.912 -0.730 3.052; H 2.313 -1.377 0.734; H 4.070 -1.269 0.385; H -3.700 -1.195 0.769; H -2.970 0.418 0.887; H 3.801 1.021 -0.469; H 2.804 -0.133 -1.378"}}}, "doubts": ["Some of these results are doubtful; see the notes after them."], "notes_on_the_results": {"doubts": ["Free Pt(C8H8F6NO2)2 has 1 mode under 15 cm⁻¹ in size. Unless it's only a group's turning, such a mode swings too far in the harmonic model, and each may overstate the pressure two to four times."]}, "run_times": ["r²SCAN single point on a molecule, to choose its spin, in VASP, 2 runs (51 atoms): 87 to 382 s each on 16 vCPUs (Intel Xeon).", "rev-vdW-DF2 relaxation of a crystal and its cell in VASP (102 atoms): 2,125 s on 16 vCPUs (AMD EPYC).", "rev-vdW-DF2 force constants of a crystal by finite differences in VASP, 11 runs (204 atoms): 2,017 to 3,832 s each on 32 vCPUs (AMD EPYC, Intel Xeon).", "phonons and free energies from the force constants, in Phonopy (102 atoms): 3 s on 4 vCPUs (AMD EPYC).", "single points on a crystal, up to r²SCAN+rVV10, in VASP (102 atoms): 943 s on 16 vCPUs (AMD EPYC).", "single points on a crystal, up to PBE0, in VASP (102 atoms): 7,595 s on 32 vCPUs (AMD EPYC).", "rev-vdW-DF2 single point on a molecule in its crystal's shape, in VASP (51 atoms): 292 s on 16 vCPUs (AMD EPYC).", "a search of a molecule's shapes, with the learned potential OrbMol-v2 (51 atoms): 181 s on 8 vCPUs (AMD EPYC).", "rev-vdW-DF2 relaxation of a molecule in VASP, 2 runs (51 atoms): 2,983 to 5,599 s each on 16 vCPUs (AMD EPYC, Intel Xeon).", "rev-vdW-DF2 force constants of a molecule by finite differences in VASP, 5 runs (51 atoms): 2,340 to 3,271 s each on 16 vCPUs (AMD EPYC).", "single points on a molecule, up to r²SCAN+rVV10, in VASP (51 atoms): 749 s on 16 vCPUs (AMD EPYC).", "single points on a molecule, up to PBE0, in VASP (51 atoms): 2,179 s on 16 vCPUs (AMD EPYC)."]}